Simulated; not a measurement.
{"formula": "Sm3CoGaS7", "space_group": "P6_3", "property": "spontaneous polarisation and its reversal", "method": {"name": "r²SCAN, by the Berry phase along a path from a relaxed non-polar structure, at 0 K", "program": "Our DFT code, with our own scripts for that structure, the path, the branch and the barrier", "known_error": "The error of these figures isn't known, since our tests against measurement counted no such run."}, "notes": ["Of four far references that were found, DFT was given only the two that a learned potential, PET-OMat, chose after relaxing each itself. No value here is the potential's.", "References were sought only in the cell of the crystal's magnetic order. An antipolar order that needs a larger cell wasn't tried, and could lie far lower, even below the crystal.", "The search can miss a real ferroelectric, as in our tests it did NaNO₂, which reverses by turning its groups.", "The remaining notes are on the crystal's structure and ground state.", "Sm is calculated as trivalent, with its 4f electrons held in the core, so their moment and levels are left out. Its PAW file is pslibrary's, regenerated with an added f projector that was set by agreement with VASP.", "Sm's empty 4f level may really lie below the conduction band, and narrow the gap.", "r²SCAN can choose the wrong magnetic order, or give one to a crystal that really has none."], "caution": "Some of these results are doubtful; see the notes after them.", "structure": {"cell": {"a": 9.769, "c": 6.184}, "sites": [["Sm", "6c", 0.1559, 0.3766, 0], ["Co", "2a", 0, 0, 0.1802], ["Ga", "2b", "1/3", "2/3", 0.5755], ["S", "2b", "1/3", "2/3", 0.2127], ["S", "6c", 0.0902, 0.5679, 0.7269], ["S", "6c", 0.0996, 0.2324, 0.4142]], "relaxed_in": "r²SCAN", "starting_structure": "a calculated one from the Materials Project"}, "values": {"spontaneous_polarisation_μC_per_cm2": null, "switching_barrier_upper_bound_meV_per_atom": null, "polar_well_depth_upper_bound_meV_per_atom": null, "ideal_switching_field_upper_bound_MV_per_cm": null}, "ground_state": {"method": "r²SCAN", "program": "our DFT code", "energy_above_hull_meV_per_atom": 16, "magnetic_order_without_4f_moments": "antiferromagnetic", "kind_of_order_is_decided_in_this_method": false}, "notes_on_the_results": {"notes": ["This run failed a check, so its figures are only in these notes, as calculated, and aren't given as values. The route that was found is so long and so high that it says little of the crystal's own polarisation.", "The polarisation came out as 35.3 μC/cm², along +c. The polarisation is the change from the reference, a non-polar structure halfway to the reversed crystal, on the one branch that the Berry phase follows over 11 points of a path from there to the crystal, which are interpolated and not relaxed. It is the charge that this route carries, and one that moves other atoms, or turns whole molecules, can give another size or the opposite sign.", "Relaxed with its symmetry held, the reference has space group P-1, and came out 211 meV per atom above the crystal.", "With its own axes and origin, it has a = 6.454 Å, b = 9.367 Å, c = 9.569 Å, alpha = 62.35°, beta = 88.51° and gamma = 84.81°, with Sm at 2i (0.1794, 0.7916, 0.8019), Sm at 2i (0.3028, 0.8229, 0.3956), Sm at 2i (0.3053, 0.3672, 0.8184), Co at 1a (0, 0, 0), Co at 1d (0.5, 0, 0), Ga at 2i (0.2479, 0.4388, 0.2325), S at 1b (0, 0, 0.5), S at 1c (0, 0.5, 0), S at 1e (0.5, 0.5, 0), S at 1h (0.5, 0.5, 0.5), S at 2i (0.0429, 0.6077, 0.6182), S at 2i (0.2137, 0.1058, 0.111), S at 2i (0.2515, 0.7322, 0.1403), S at 2i (0.2876, 0.0951, 0.7734) and S at 2i (0.4595, 0.2031, 0.3617).", "From the reference to the crystal, the crystal's sites move along the polarisation by Sm +0.32, Co −0.11, Ga +0.79, S1 +0.10, S2 +0.18 and S3 −0.21 Å, measured from the mean of the S atoms. The largest shift in any direction is 1.46 Å, of Ga.", "Barrier to reversal: 211 meV per atom, since the reference is the top of the path. Another route could be easier.", "Ideal switching field: 105 MV/cm, from the path's steepest slope of the energy against the polarisation, with the whole crystal turning over at once. Real crystals switch at far lower fields, by moving the walls between domains, if they don't break down first.", "The path has a gap at every point that was calculated, and the reference's is 0.46 eV.", "Another reference, in space group P2_1/m, lies 271 meV per atom above the crystal. It gives no polarisation, since it came out with no gap, or one under 0.15 eV, which in a magnet may be a failing of the calculation.", "The search found only far references, which take a large shear, or a shift of over 1.2 Å for some atom or 0.56 Å as a root mean square. A real crystal may well not switch by so long a route.", "The remaining notes are on the crystal's structure and ground state.", "In its magnetic order, a distortion shifts atoms by up to 0.02 Å, which is averaged out in the structure that is given.", "Without a U, the gap in r²SCAN of a compound with moments on an open d shell can be several times too narrow."]}, "run_times": {"this_property": ["The learned potential PET-OMat, screening of polarisation-switching paths (48 atoms, 4 paths): 59 s on 4 vCPUs (AMD EPYC).", "Our DFT code, r²SCAN relaxation, 4 runs (48 atoms, spin-polarised): from 80 s (40 k-points, 5 steps) to 2.4 min (20 k-points, 12 steps) on 16 vCPUs (AMD EPYC), summing to 6.9 min.", "Our DFT code, r²SCAN single point, 2 runs (48 atoms, spin-polarised): 94 s (96 k-points) and 2.6 min (40 k-points) on 16 vCPUs (AMD EPYC).", "Our DFT code, r²SCAN single point with band energies, 3 runs (48 atoms, 40 k-points, spin-polarised): from 90 s (bands at 15 k-points) to 3.6 min (bands at 112 k-points) on 16 vCPUs (AMD EPYC), summing to 7.7 min.", "Our DFT code, r²SCAN single point with Berry-phase polarisation, 11 runs (48 atoms, 24 k-points, spin-polarised): 56 to 97 s each on 16 vCPUs (AMD EPYC), summing to 15 min.", "Together these used 8.9 vCPU-hours."]}}